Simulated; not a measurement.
{"material": "amorphous Ge₃₃Te₄₉S₁₈", "nominal_atomic_percent": {"Ge": 33.0, "S": 18.0, "Te": 49.0}, "how_its_cells_were_made": "A learned potential (a NEP) cooled 6 melts of about 100 atoms (starting temperature 1200 K) at 0.7 K/ps, under 0.3 GPa, and another, PET-MAD, annealed them. VASP, in r²SCAN+rVV10 without spin, then relaxed each glass's atoms and volume at 0 K. The melts were cooled under a load, which was chosen to bring six trial glasses near their measured densities. So fast a quench leaves more disorder than a real glass has, and the composition may really crystallise or unmix.", "cell": "Number 1 of 6. One cell's values scatter about the glass's.", "atoms_in_the_cell": {"Ge": 33, "S": 18, "Te": 49}, "structure": {"method": "A learned potential's quench, last relaxed in r²SCAN+rVV10 by our DFT code.", "cubic_cell_side_angstrom": 14.81, "positions_angstrom": {"Ge": [[8.54, 5.53, 1.01], [7.62, 14.42, 11.93], [14.6, 7.64, 14.01], [12.31, 0.27, 10.59], [6.66, 1.5, 10.6], [10.62, 12.82, 4.47], [1.25, 5.7, 6.69], [14.38, 3.75, 4.9], [12.09, 5.99, 11.25], [0.13, 10.97, 1.03], [3.55, 3.21, 6.03], [3.23, 10.87, 10.02], [1.62, 0.11, 11.59], [3.56, 14.76, 0.97], [3.13, 3.08, 12.01], [3.3, 12.03, 3.93], [8.81, 5.6, 4.43], [10.01, 0.23, 9.62], [12.58, 8.37, 5.9], [12.0, 9.63, 3.7], [8.43, 0.63, 3.38], [10.61, 14.76, 7.2], [13.99, 3.23, 12.44], [3.07, 0.21, 4.31], [10.84, 8.39, 8.92], [8.41, 10.0, 6.82], [7.04, 2.5, 6.81], [5.16, 5.78, 1.45], [6.27, 13.43, 13.82], [5.58, 9.53, 3.78], [0.12, 12.96, 12.21], [1.78, 9.06, 1.91], [5.37, 8.55, 8.6]], "S": [[4.85, 13.65, 4.31], [8.66, 13.36, 10.19], [13.22, 1.02, 12.49], [11.94, 9.79, 7.56], [1.52, 13.41, 4.12], [12.13, 3.78, 11.19], [10.02, 10.72, 3.86], [11.75, 6.35, 9.06], [5.52, 3.07, 5.09], [10.16, 5.53, 2.53], [7.2, 8.42, 5.34], [3.15, 1.63, 2.63], [2.5, 1.23, 6.22], [14.49, 4.11, 7.11], [13.67, 1.8, 4.07], [1.9, 8.22, 14.5], [8.89, 8.02, 7.98], [6.87, 4.44, 2.08]], "Te": [[10.8, 14.5, 2.53], [12.57, 3.54, 0.46], [7.94, 8.04, 0.72], [8.92, 2.61, 9.92], [2.77, 5.48, 13.02], [5.97, 0.84, 0.3], [3.96, 14.01, 10.75], [6.64, 7.71, 10.77], [12.48, 13.22, 6.27], [11.52, 8.11, 1.57], [8.51, 13.88, 5.75], [3.09, 4.38, 0.71], [4.81, 10.04, 12.16], [5.22, 0.83, 8.55], [14.44, 7.09, 11.47], [9.91, 12.31, 13.89], [11.47, 2.39, 6.87], [5.85, 6.75, 6.6], [10.71, 9.55, 11.21], [12.9, 9.68, 14.52], [7.79, 10.06, 11.61], [1.34, 2.32, 10.15], [14.55, 2.07, 1.83], [2.0, 4.62, 4.29], [9.64, 0.21, 13.5], [9.18, 2.86, 4.95], [7.47, 4.87, 8.04], [6.12, 10.91, 8.04], [12.74, 12.56, 10.9], [3.36, 4.88, 8.1], [7.65, 11.88, 0.63], [0.23, 8.08, 7.02], [5.67, 3.49, 11.89], [2.03, 1.46, 13.87], [3.37, 9.96, 5.4], [14.5, 5.57, 0.81], [3.84, 12.47, 13.35], [13.61, 0.94, 8.45], [2.87, 8.19, 9.22], [9.37, 4.27, 13.73], [13.82, 11.44, 3.43], [4.11, 7.31, 3.28], [13.15, 5.77, 3.81], [5.73, 7.1, 14.15], [10.14, 6.9, 12.7], [14.51, 13.37, 14.76], [1.16, 10.63, 11.83], [3.7, 11.01, 1.57], [11.25, 6.05, 5.89]]}}, "density": {"method": "The volume that VASP's r²SCAN+rVV10 gave after the learned potential's quench.", "known_error": "It was about 4% under the measured density in 32 chalcogenide glasses and films.", "g_per_cm3": 4.72}, "thermal_conductivity": {"method": "Calculated by the harmonic theory of Allen and Feldman, in r²SCAN+rVV10 without spin, by our plane-wave PAW DFT code. That relaxed the cell's atoms again at its volume, to 0.003 eV/Å, and found its force constants by perturbation theory, at 300 eV and Γ. They were interpolated to 4×4×4 wavevectors. The long-ranged forces of the Born charges are left out in this cell, where the filled and empty levels at that k-point, which may be a defect's, lie within 0.5 eV, and the levels there are smeared by 0.05 eV. A mode's diffusivity sums its couplings to the others by the heat flux, and we gave that sum's delta function a Gaussian's standard deviation of 0.37 meV, which is four spacings of the lower half of the modes. The modes have Bose–Einstein statistics, and the structure is frozen at every temperature. Anharmonicity, the long free paths of sound waves, any electrons' heat and a film's interfaces are left out.", "known_error": "It usually reads low, and it failed its check on changes. For about 35 chalcogenide glasses and films at room temperature, it gave a median of about 0.75 of the measured value, and 0.6 to 1.15 for eight in ten. Most bulk selenides read about 0.7, as did Ge₂Sb₂Te₅, the best-measured film, while one laboratory's films and two Te-rich glasses mostly read high. It followed the changes among bulk Ge–Ga–Se glasses, but among like tellurides it did worse than assuming none. Other temperatures are unchecked, and many such glasses soften or crystallise below 600 K.", "at_300_k_w_per_m_k": 0.131, "along_x_y_and_z_at_300_k_w_per_m_k": [0.128, 0.131, 0.135], "by_temperature_w_per_m_k": {"100 K": 0.122, "150 K": 0.128, "200 K": 0.13, "250 K": 0.131, "300 K": 0.131, "400 K": 0.132, "500 K": 0.132, "600 K": 0.132}}, "run_times": ["r²SCAN+rVV10 relaxation, perturbation theory and Allen–Feldman sums in our DFT code (100 atoms): 932 s on 16 vCPUs (AMD EPYC)."]}